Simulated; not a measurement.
{"formula": "CsCu2I3", "space_group": "Cmcm", "property": "relaxed structure and ground state", "method": {"name": "revPBE", "program": "dft", "in_general": "The crystal is relaxed with density functional theory in a plane-wave PAW code, using revPBE, a GGA functional, with spin. DFT starts from a learned potential's guess (PET-MAD or PET-OMat) where that lies near the starting structure, and from the starting structure too where the guess goes far. A few collinear magnetic orders are tried wherever a moment survives, and the relaxation keeps the starting symmetry unless such an order lowers it. All this is at 0 K, for perfectly ordered crystals, without zero-point energy, spin–orbit coupling, a Hubbard U or long-range dispersion forces.", "caveats": ["Spin–orbit coupling, which is left out, may narrow this gap. In our tests on 207 iodides, pooled over methods from PBE and r²SCAN to hybrids and G₀W₀, it took 0.2 eV off the gap in the median, and up to 0.5."]}, "values": {"volume_Å3_per_atom": 41.92, "density_g_per_cm3": 4.23, "formation_energy_eV_per_atom": -0.623, "band_gap_eV": 1.88, "least_direct_gap_eV": 1.88, "magnetic_order": "none"}, "structure": {"cell": {"a": 10.443, "b": 14.515, "c": 6.638}, "sites": [["Cs", "4c", 0, 0.1653, 0.25], ["Cu", "8e", 0.3724, 0, 0], ["I", "4c", 0, 0.6151, 0.25], ["I", "8g", 0.2319, 0.8954, 0.25]], "relaxed_in": "revPBE", "starting_structure": "a measured one from the Crystallography Open Database", "before_relaxation": {"space_group": "Cmcm", "cell": {"a": 10.548, "b": 13.172, "c": 6.097}, "sites": [["Cs", "4c", 0, 0.1722, 0.25], ["Cu", "8e", 0.351, 0, 0], ["I", "4c", 0, 0.6204, 0.25], ["I", "8g", 0.217, 0.881, 0.25]]}}, "measured": ["Measured at an unlisted temperature: a = 10.548 Å, b = 13.172 Å and c = 6.097 Å (Jiang et al., RSC Advances, 2023; COD 7246302). The relaxed volume is 18.8% larger. In the measured cell, the relaxed fractional coordinates put every atom within 0.25 Å of its measured place."], "notes_on_the_results": {"notes": ["Relaxed CsCu₂I₃: space group Cmcm, 12 atoms in the primitive cell, 41.92 Å³ per atom, 4.23 g/cm³", "Neighbours: Cs has 10 I at 4.20 to 4.61 Å [2 more I at 5.27 Å]. Cu has 1 Cu at 2.66 Å and 4 I (2 at 2.69 and 2 at 2.71 Å) [CuI₄ tetrahedron, angles 104 to 121°]. I1 has 4 Cu at 2.71 Å and 2 Cs at 4.60 Å. I2 has 2 Cu at 2.69 Å (76° apart) and 4 Cs (2 at 4.20, 1 at 4.36 and 1 at 4.61 Å).", "DFT ends in this structure both from the starting structure and from a learned potential's guess.", "Formation energy: −0.623 eV per atom, from bcc Cs (space group Im-3m), fcc Cu (space group Fm-3m) and solid I₂ (space group Cmce).", "Magnetism: no moments survive from a start with parallel spins.", "Band gap (revPBE): 1.88 eV, direct, at Γ. Spin–orbit coupling, which is left out, may narrow this gap. In our tests on 207 iodides, pooled over methods from PBE and r²SCAN to hybrids and G₀W₀, it took 0.2 eV off the gap in the median, and up to 0.5."]}, "run_times": {"this_calculation": ["revPBE single point, 2 runs (12 atoms, 24 k-points, spin-polarised): 10 s each on 4 vCPUs (AMD EPYC).", "revPBE relaxation, 4 runs (12 atoms): from 14 s (24 k-points, 2 steps) to 35 s (24 k-points, 10 steps) on 4 vCPUs (Intel Xeon), summing to 97 s.", "revPBE relaxation (12 atoms, 90 k-points, 2 steps): 7 s on 16 vCPUs (AMD EPYC).", "revPBE single point with band energies, 2 runs (12 atoms, 24 k-points): 7 s (bands at 4 k-points) and 18 s (bands at 48 k-points) on 4 vCPUs (AMD EPYC).", "Together these used 11 vCPU-minutes."]}}